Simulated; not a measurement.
{"formula": "Nb3TeBr4Cl3", "space_group": "P3m1", "property": "band gap", "method": {"name": "HSE06, without phonons or spin–orbit coupling, but for the values that name the coupling", "program": "dft", "known_error": "We have no test on such crystals, and in our tests on other compounds of early transition metals HSE06 was usually wider than the measured gap, mostly an edge of absorption, by 0.4 to 1.0 eV."}, "notes": ["The change that spin–orbit coupling makes to the gap is from HSE06 made self-consistent with it."], "values": {"band_gap_eV": 1.59, "gap_type": "direct", "valence_top_at": "M", "conduction_bottom_at": "M", "least_direct_gap_eV": 1.59, "band_gap_with_spin_orbit_eV": 1.58, "least_direct_gap_with_spin_orbit_eV": 1.58}, "structure": {"cell": {"a": 7.103, "c": 6.597}, "sites": [["Nb", "3d", 0.1362, 0.8638, 0], ["Te", "1a", 0, 0, 0.3199], ["Br", "1b", "1/3", "2/3", 0.7745], ["Br", "3d", 0.5013, 0.4987, 0.2148], ["Cl", "3d", 0.8358, 0.1642, 0.7657]], "relaxed_in": "r²SCAN+rVV10", "starting_structure": "a calculated one, made by putting other elements into a structure from the Materials Project or the Crystallography Open Database and relaxing it with the learned potential PET-OMat"}, "ground_state": {"method": "r²SCAN+rVV10", "program": "dft", "energy_above_hull_meV_per_atom": 2, "band_gap_eV": 0.92, "band_gap_with_spin_orbit_eV": 0.92, "magnetic_order": "none"}, "run_times": {"this_property": ["HSE06 single point with band energies, 2 runs (11 atoms): 17 s (18 k-points, bands at 1 k-point) and 51 s (4×4×4 k-mesh, bands at 2 k-points) on 16 vCPUs (Intel Xeon).", "HSE06+SOC single point with band energies (11 atoms, 18 k-points, bands at 1 k-point): 69 s on 16 vCPUs (AMD EPYC).", "Together these used 37 vCPU-minutes."]}}